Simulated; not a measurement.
{"formula": "Zr2Pd2GaSb", "space_group": "I-42d", "property": "Pockels effect", "method": {"name": "r²SCAN perturbation theory for χ⁽²⁾, the Raman tensors, the Born charges and the vibrations at Γ, in a clamped cell at 0 K and at low optical frequency", "program": "The DFT code, with our own scripts for combining those by Veithen, Gonze and Ghosez's formula", "known_error": "The error of these figures isn't known, since our tests against measurement counted no such run."}, "notes": ["The values leave out spin–orbit coupling.", "The remaining notes are on the crystal's structure and ground state.", "In an intermetallic compound, boride, carbide or silicide of a transition metal, the gap in r²SCAN can be too wide as well as too narrow."], "caution": "Some of these results are doubtful; see the notes after them.", "values": {"largest_r_pm_per_V": null, "largest_n3r_pm_per_V": null, "largest_n3r_over_the_permittivity_along_the_field_pm_per_V": null}, "structure": {"cell": {"a": 6.266, "c": 12.507}, "sites": [["Zr", "8c", 0, 0, 0.2441], ["Pd", "8d", 0.246, 0.25, 0.125], ["Ga", "4a", 0, 0, 0], ["Sb", "4b", 0, 0, 0.5]], "relaxed_in": "r²SCAN", "starting_structure": "a calculated one from the Open Quantum Materials Database"}, "ground_state": {"method": "r²SCAN", "program": "dft", "energy_above_hull_meV_per_atom": 0, "magnetic_order": "none"}, "notes_on_the_results": {"notes": ["This run failed a check, so its figures are only in these notes, as calculated, and aren't given as values. In r²SCAN the least direct gap is only 0.65 eV, under our limit of 0.7 eV, below which a response of third order depends strongly on the gap, and may not be converged.", "The electrons' response keeps r²SCAN's own gap, which is about 0.6 eV on its k-mesh, though a mesh can miss the band edges. The cell is clamped, as above its acoustic resonances, so the part that a piezoelectric strain adds is left out.", "r in pm/V, with its electrons' and its ions' parts in brackets, and x, y and z along a, b and c: r₄₁ = −2.66 (−3.13, +0.47), r₆₃ = −2.52 (−3.14, +0.61), and symmetry gives the rest.", "The largest coefficient for any polarisation of the light and direction of the field is 3.02 pm/V, for light polarised at θ = 53° from z and φ = 45° from x, and a field at θ = 57° from z and φ = 45° from x. The clamped permittivity along that field is 22.9.", "Of that coefficient, taken as positive, the electrons give +3.61 pm/V and the ions −0.59. The ions' largest parts come from the vibrations at 195 cm⁻¹ (−0.35 pm/V, with its kinetic energy 52% on Zr, 32% on Pd and 14% on Ga), 207 cm⁻¹ (−0.14 pm/V, with 52% on Pd and 39% on Zr) and 181 cm⁻¹ (−0.09 pm/V, with 48% on Pd, 19% on Sb, 17% on Ga and 15% on Zr).", "The electrons' refractive index n at low frequency is 4.351 for light polarised across c and 4.354 along it. A field E changes the refractive index n by −n³rE/2.", "The product n³r reaches 249 pm/V, for about the same light and field as r.", "The ratio of n³r to the clamped permittivity along the field reaches 10.9 pm/V, for about the same light and field as r."]}, "run_times": {"this_property": ["r²SCAN DFPT Raman tensors and χ⁽²⁾ with their ground state (12 atoms, 4×4×4 k-mesh, 9×9×9 k-mesh for the density and further k-points of its own for the field's response): 9.6 min on 16 vCPUs (Intel Xeon).", "r²SCAN DFPT Γ-point phonons, permittivity and Born charges with their ground state (12 atoms, 147 k-points, further k-points of its own for the field's response): 94 s on 16 vCPUs (Intel Xeon).", "Together these used 3.0 vCPU-hours."]}}